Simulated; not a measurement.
{"formula": "Rb3RhF6", "space_group": "C2/m", "property": "electric field gradients and quadrupole couplings", "method": {"name": "r²SCAN", "program": "dft", "known_error": "In our tests on 74 crystals, 83 quadrupole couplings of various elements lay typically 10% from the measured ones, and within 25% four times in five, though small ones can be far off."}, "notes": ["The gradients are for atoms at rest. Vzz is the tensor's principal value of largest size. A coupling is the size of eQVzz/h, for the isotope's tabulated quadrupole moment Q (Stone, IAEA, INDC(NDS)-0833, 2021). A site's number counts its element's sites in the structure's order.", "The remaining notes are on the crystal's structure and ground state.", "In our tests on compounds of Rh, Ir, Pd, Pt or Au with oxygen or a halogen, the gap in r²SCAN was typically 30 to 50% narrower than HSE06's, which may itself be too wide."], "caution": "The crystal's structure or ground state is in some doubt; see the notes after the results.", "values": {"sites": {"Rb1": {"Vzz_1e21_V_per_m2": -3.87, "asymmetry": 0.17, "Vzz_axis": "at 44° to its shortest bond (to F)", "isotope": "87Rb", "quadrupole_coupling_size_MHz": 12.5, "highest_NQR_line_MHz": 6.27}, "Rb2": {"Vzz_1e21_V_per_m2": 1.92, "asymmetry": 0.75, "Vzz_axis": "at 62° to its shortest bond (to F)", "isotope": "87Rb", "quadrupole_coupling_size_MHz": 6.19, "highest_NQR_line_MHz": 3.37}, "Rh": {"Vzz_1e21_V_per_m2": 0.39, "asymmetry": 0.39}, "F1": {"Vzz_1e21_V_per_m2": 13.7, "asymmetry": 0.07}, "F2": {"Vzz_1e21_V_per_m2": 13.5, "asymmetry": 0.04}}}, "structure": {"cell": {"a": 10.83, "b": 6.24, "c": 6.607, "beta": 123.21}, "sites": [["Rb", "2a", 0, 0, 0], ["Rb", "4i", 0.2388, 0, 0.7312], ["Rh", "2d", 0, 0.5, 0.5], ["F", "4i", 0.2942, 0, 0.2094], ["F", "8j", 0.0516, 0.2763, 0.3444]], "relaxed_in": "r²SCAN", "starting_structure": "a calculated one from the Alexandria database"}, "ground_state": {"method": "r²SCAN", "program": "dft", "energy_above_hull_meV_per_atom": 0, "magnetic_order": "none"}, "notes_on_the_results": {"notes": ["The remaining notes are on the crystal's structure and ground state.", "The crystal's relaxation moved far from the starting structure.", "The crystal's relaxation began in space group P-1 with 10 atoms in the primitive cell, and ended within 0.03 Å of the higher symmetry of space group C2/m."]}, "run_times": {"this_property": ["r²SCAN single point with electric field gradients (10 atoms, 6×6×6 k-mesh): 5 s on 16 vCPUs (Intel Xeon)."]}}